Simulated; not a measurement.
{"series": "on amorphous InGaZnO₄ with 6.9 OH per nm²: first SnL₄ binds at O–H and loses L as HL; and in this step H₂O replaces the grafted group's L with OH, releasing HL", "what_changes": "the ligand L", "about": "These values are gathered from the members' own records, and the series may have further members that aren't given here. A pair of members is compared in the methods that have both. The methods disagree on it if two put it in opposite orders, each by more than any stated margin, and it's otherwise too close to tell if one is within that margin. Signs are counted likewise. A percentage is null where the mean size is within the margin. Agreement between methods doesn't show that they're right.", "quantities": [{"quantity": "the largest rise on the whole way from the reactants to the products, any desorption included, in eV", "methods_and_checks": ["Plane-wave PAW DFT on slabs in VASP 6.6.1, with no zero-point terms. A learned potential proposed the structures, r²SCAN+rVV10 converged them, and any other method is a single point on those. This sort of step missed our check against measurements. Against 4 measured apparent activation energies, of silanes with silica's OH and of water with Al–CH₃, with zero-point terms added, r²SCAN+rVV10 was off by 0.27 eV on average (31% of their mean size), and too low in 2. On the same structures the error was 0.26 eV (30%) in HSE06-D3(BJ), 0.28 eV (33%) in rev-vdW-DF2, 0.48 eV (56%) in RPBE. Of 5 differences over 0.3 eV between those cases, r²SCAN+rVV10 had the right sign in 3, and was off by 0.45 eV (55%) on average. One reference was measured in supercritical CO₂, and one is our slope through two measured rates. No barrier of a metal precursor, or on a nitride, was checked. As a rough test of energies, one molecule's ligand exchanges in r²SCAN+rVV10 released this share of a whole cycle's measured heat, which includes the film's condensation: 72% for Al₂O₃. These checks, and any counts of repeated searches, are from calculations in our DFT code, another code. On our DFT code's structures for 81 cases, VASP's barriers and energies differed from that code's by a mean 0.016 eV in r²SCAN+rVV10 (1.4% of their mean size), by 0.009 eV or less in HSE06-D3(BJ) and RPBE (under 1%), and by 0.031 eV in rev-vdW-DF2 (3%). In the 38 quickest of 64 cases that were repeated whole, r²SCAN+rVV10's values differed by a median 0.013 eV (1%). But three of those searches ended with another path or site, and had values up to fourfold, or 1.5 eV, apart. RPBE has no dispersion term, so can put a state that dispersion binds, as it does a large adsorbed molecule, far too high. The methods' agreement is therefore also counted without it."], "members": [{"member": "Cl", "note": "No saddle was found. Its own record lists a doubt. Its path starts with a bond already parted, so its barrier may be only a later part's. It lies at whichever site of one amorphous patch its own search chose, so a difference from another member can be that of their sites.", "r²SCAN+rVV10": 1.29, "HSE06-D3(BJ)": 1.38, "rev-vdW-DF2": 1.26, "RPBE": 0.88}, {"member": "I", "note": "Its own record lists a doubt. It lies at whichever site of one amorphous patch its own search chose, so a difference from another member can be that of their sites.", "r²SCAN+rVV10": 1.5, "HSE06-D3(BJ)": 1.59, "rev-vdW-DF2": 1.32, "RPBE": 0.58}], "agreement": {"margin": 0.03, "all methods but RPBE": {"on_each_member's_sign": {"agree": 2, "disagree": 0}, "on_each_pair's_order": {"agree": 1, "disagree": 0}}, "all methods": {"on_each_member's_sign": {"agree": 2, "disagree": 0}, "on_each_pair's_order": {"agree": 0, "disagree": 1}}, "HSE06-D3(BJ) against r²SCAN+rVV10": {"on_each_member's_sign": {"agree": 2, "disagree": 0}, "on_each_pair's_order": {"agree": 1, "disagree": 0}, "mean_difference": 0.09, "mean_absolute_difference_as_percent_of_the_mean_size": 6.5, "mean_absolute_difference_in_changes_between_members_as_percent_of_their_mean_size": 0.0}, "rev-vdW-DF2 against r²SCAN+rVV10": {"on_each_member's_sign": {"agree": 2, "disagree": 0}, "on_each_pair's_order": {"agree": 1, "disagree": 0}, "mean_difference": -0.105, "mean_absolute_difference_as_percent_of_the_mean_size": 7.5, "mean_absolute_difference_in_changes_between_members_as_percent_of_their_mean_size": 71.4}, "RPBE against r²SCAN+rVV10": {"on_each_member's_sign": {"agree": 2, "disagree": 0}, "on_each_pair's_order": {"agree": 0, "disagree": 1}, "mean_difference": -0.665, "mean_absolute_difference_as_percent_of_the_mean_size": 47.7, "mean_absolute_difference_in_changes_between_members_as_percent_of_their_mean_size": 242.9}}}, {"quantity": "the adsorption energy, in eV", "methods_and_checks": ["Plane-wave PAW DFT on slabs in VASP 6.6.1, with no zero-point terms. A learned potential proposed the structures, r²SCAN+rVV10 converged them, and any other method is a single point on those. This sort of step missed our check against measurements. Against 4 measured apparent activation energies, of silanes with silica's OH and of water with Al–CH₃, with zero-point terms added, r²SCAN+rVV10 was off by 0.27 eV on average (31% of their mean size), and too low in 2. On the same structures the error was 0.26 eV (30%) in HSE06-D3(BJ), 0.28 eV (33%) in rev-vdW-DF2, 0.48 eV (56%) in RPBE. Of 5 differences over 0.3 eV between those cases, r²SCAN+rVV10 had the right sign in 3, and was off by 0.45 eV (55%) on average. One reference was measured in supercritical CO₂, and one is our slope through two measured rates. No barrier of a metal precursor, or on a nitride, was checked. As a rough test of energies, one molecule's ligand exchanges in r²SCAN+rVV10 released this share of a whole cycle's measured heat, which includes the film's condensation: 72% for Al₂O₃. These checks, and any counts of repeated searches, are from calculations in our DFT code, another code. On our DFT code's structures for 81 cases, VASP's barriers and energies differed from that code's by a mean 0.016 eV in r²SCAN+rVV10 (1.4% of their mean size), by 0.009 eV or less in HSE06-D3(BJ) and RPBE (under 1%), and by 0.031 eV in rev-vdW-DF2 (3%). In the 38 quickest of 64 cases that were repeated whole, r²SCAN+rVV10's values differed by a median 0.013 eV (1%). But three of those searches ended with another path or site, and had values up to fourfold, or 1.5 eV, apart. RPBE has no dispersion term, so can put a state that dispersion binds, as it does a large adsorbed molecule, far too high. The methods' agreement is therefore also counted without it."], "members": [{"member": "Cl", "note": "Its own record lists a doubt. Its path starts with a bond already parted, so its barrier may be only a later part's. It lies at whichever site of one amorphous patch its own search chose, so a difference from another member can be that of their sites.", "r²SCAN+rVV10": -0.93, "HSE06-D3(BJ)": -0.93, "rev-vdW-DF2": -0.88, "RPBE": -0.58}, {"member": "I", "note": "Its own record lists a doubt. It lies at whichever site of one amorphous patch its own search chose, so a difference from another member can be that of their sites.", "r²SCAN+rVV10": -1.02, "HSE06-D3(BJ)": -0.8, "rev-vdW-DF2": -0.82, "RPBE": 0.05}], "agreement": {"margin": 0.03, "all methods but RPBE": {"on_each_member's_sign": {"agree": 2, "disagree": 0}, "on_each_pair's_order": {"agree": 0, "disagree": 1}}, "all methods": {"on_each_member's_sign": {"agree": 1, "disagree": 1}, "on_each_pair's_order": {"agree": 0, "disagree": 1}}, "HSE06-D3(BJ) against r²SCAN+rVV10": {"on_each_member's_sign": {"agree": 2, "disagree": 0}, "on_each_pair's_order": {"agree": 0, "disagree": 1}, "mean_difference": 0.11, "mean_absolute_difference_as_percent_of_the_mean_size": 11.3, "mean_absolute_difference_in_changes_between_members_as_percent_of_their_mean_size": 244.4}, "rev-vdW-DF2 against r²SCAN+rVV10": {"on_each_member's_sign": {"agree": 2, "disagree": 0}, "on_each_pair's_order": {"agree": 0, "disagree": 1}, "mean_difference": 0.125, "mean_absolute_difference_as_percent_of_the_mean_size": 12.8, "mean_absolute_difference_in_changes_between_members_as_percent_of_their_mean_size": 166.7}, "RPBE against r²SCAN+rVV10": {"on_each_member's_sign": {"agree": 1, "disagree": 1}, "on_each_pair's_order": {"agree": 0, "disagree": 1}, "mean_difference": 0.71, "mean_absolute_difference_as_percent_of_the_mean_size": 72.8, "mean_absolute_difference_in_changes_between_members_as_percent_of_their_mean_size": 800.0}}}, {"quantity": "the reaction energy, in eV", "methods_and_checks": ["Plane-wave PAW DFT on slabs in VASP 6.6.1, with no zero-point terms. A learned potential proposed the structures, r²SCAN+rVV10 converged them, and any other method is a single point on those. This sort of step missed our check against measurements. Against 4 measured apparent activation energies, of silanes with silica's OH and of water with Al–CH₃, with zero-point terms added, r²SCAN+rVV10 was off by 0.27 eV on average (31% of their mean size), and too low in 2. On the same structures the error was 0.26 eV (30%) in HSE06-D3(BJ), 0.28 eV (33%) in rev-vdW-DF2, 0.48 eV (56%) in RPBE. Of 5 differences over 0.3 eV between those cases, r²SCAN+rVV10 had the right sign in 3, and was off by 0.45 eV (55%) on average. One reference was measured in supercritical CO₂, and one is our slope through two measured rates. No barrier of a metal precursor, or on a nitride, was checked. As a rough test of energies, one molecule's ligand exchanges in r²SCAN+rVV10 released this share of a whole cycle's measured heat, which includes the film's condensation: 72% for Al₂O₃. These checks, and any counts of repeated searches, are from calculations in our DFT code, another code. On our DFT code's structures for 81 cases, VASP's barriers and energies differed from that code's by a mean 0.016 eV in r²SCAN+rVV10 (1.4% of their mean size), by 0.009 eV or less in HSE06-D3(BJ) and RPBE (under 1%), and by 0.031 eV in rev-vdW-DF2 (3%). In the 38 quickest of 64 cases that were repeated whole, r²SCAN+rVV10's values differed by a median 0.013 eV (1%). But three of those searches ended with another path or site, and had values up to fourfold, or 1.5 eV, apart. RPBE has no dispersion term, so can put a state that dispersion binds, as it does a large adsorbed molecule, far too high. The methods' agreement is therefore also counted without it."], "members": [{"member": "Cl", "note": "Its own record lists a doubt. Its path starts with a bond already parted, so its barrier may be only a later part's. It lies at whichever site of one amorphous patch its own search chose, so a difference from another member can be that of their sites.", "r²SCAN+rVV10": 0.35, "HSE06-D3(BJ)": 0.45, "rev-vdW-DF2": 0.38, "RPBE": 0.31}, {"member": "I", "note": "Its own record lists a doubt. In RPBE another of its products lies lower. It lies at whichever site of one amorphous patch its own search chose, so a difference from another member can be that of their sites.", "r²SCAN+rVV10": 0.33, "HSE06-D3(BJ)": 0.58, "rev-vdW-DF2": 0.41, "RPBE": 0.49}], "agreement": {"margin": 0.03, "all methods but RPBE": {"on_each_member's_sign": {"agree": 2, "disagree": 0}, "on_each_pair's_order": {"agree": 0, "disagree": 0, "too_close_to_tell": 1}}, "all methods": {"on_each_member's_sign": {"agree": 2, "disagree": 0}, "on_each_pair's_order": {"agree": 0, "disagree": 0, "too_close_to_tell": 1}}, "HSE06-D3(BJ) against r²SCAN+rVV10": {"on_each_member's_sign": {"agree": 2, "disagree": 0}, "on_each_pair's_order": {"agree": 0, "disagree": 0, "too_close_to_tell": 1}, "mean_difference": 0.175, "mean_absolute_difference_as_percent_of_the_mean_size": 51.5, "mean_absolute_difference_in_changes_between_members_as_percent_of_their_mean_size": null}, "rev-vdW-DF2 against r²SCAN+rVV10": {"on_each_member's_sign": {"agree": 2, "disagree": 0}, "on_each_pair's_order": {"agree": 0, "disagree": 0, "too_close_to_tell": 1}, "mean_difference": 0.055, "mean_absolute_difference_as_percent_of_the_mean_size": 16.2, "mean_absolute_difference_in_changes_between_members_as_percent_of_their_mean_size": null}, "RPBE against r²SCAN+rVV10": {"on_each_member's_sign": {"agree": 2, "disagree": 0}, "on_each_pair's_order": {"agree": 0, "disagree": 0, "too_close_to_tell": 1}, "mean_difference": 0.06, "mean_absolute_difference_as_percent_of_the_mean_size": 29.4, "mean_absolute_difference_in_changes_between_members_as_percent_of_their_mean_size": null}}}]}